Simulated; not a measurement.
{"film": "Rh", "face": "Rh(211)", "precursor": "Rh(C2H4)2(acac)", "co_reactants": ["N2H4"], "abbreviations": {"Hacac": "acetylacetone (enol), C5H8O2", "acac": "acetylacetonate, C5H7O2"}, "about": "A calculated cycle of thermal atomic layer deposition (ALD), in growth on one face of the film itself, so it says nothing of nucleation on another material. Its values are calculated, and use a measurement only where they say so. The precursor and the process may never have been tried, and volatility wasn't calculated. * marks an adsorbed species, (g) a gas and (s) a solid. Formulas show which atoms are joined, and no multiple bonds.", "caveat": "In rev-vdW-DF2's tests of this slab with Cl, CO and an adatom, a finer k-mesh than the energies' moved an energy of adsorption by up to 0.02 eV (1.3%), a wider cell (where the site was the same) by 0.006 eV (0.4%), and more held layers by 0.03 eV (1.7%), where the percentages are of those energies' mean size. The clean slab has no moment in rev-vdW-DF2, but r²SCAN+rVV10 has a magnetic state that is 2 meV an atom lower, which isn't used.", "series": ["Thermal ALD on Rh(211) with N2H4, in which the metal's precursor changes", "Thermal ALD on Rh(211) from Rh(C2H4)2(acac), in which the co-reactant changes", "Thermal ALD from Rh(C2H4)2(acac) and N2H4, in which the film or its face changes"], "conditions": "Rh(C2H4)2(acac) at 10 Pa for 2 s, then N2H4 at 100 Pa for 10 s, each followed by 5 s in vacuum.", "method": {"slab": "The slab was cut from the crystal at rev-vdW-DF2's lattice (a = 3.811 Å), and is 8.4 Å thick, with its lowest 50% of atoms held. It has (111) terraces three atoms wide, between (100) steps.", "dft": "Plane-wave PAW DFT in our DFT code. Each adsorbed fragment and each step was calculated alone on a slab about 11 to 14 Å wide. Learned potentials proposed poses and paths, and rev-vdW-DF2 gave the structures and the adsorbates' harmonic vibrations. r²SCAN+rVV10, optB88-vdW and RPBE are single points on those. optB88-vdW is close kin to rev-vdW-DF2, so their agreement shows little. RPBE has no dispersion, and can leave a molecule unbound on those structures, which acts as a false barrier to its landing, so its kinetics means little for bulky precursors.", "network": "The steps were listed by rule: the loss of each ligand, the scissions of small fragments, chosen transfers of H and of ligands, and the ways to volatile products. A step outside that list may be faster. A metal complex or silane that any of our cycles doses is taken only in the pose in which it lands, even where a step makes it on the face. Some have a form that is lower by 0.2 to about 2 eV, so such a step can be far too slow. A larger ligand breaks down only by the one or two routes that a rough search with the learned potential PET-MAD found easiest, and takes H in one order. That choice matters: for one Ru precursor, adding other cycles' carbon fragments cut the growth 7 to 600 times, and the precursor's own deposition thousands of times.", "rates": "Harmonic transition-state theory, on the adsorbates' own modes less a saddle's lowest, with those under 50 cm⁻¹ raised to that, and ideal gases with their full entropy. There's no tunnelling, and equivalent paths count once. Diffusion and a molecule's landing in its adsorbed state are assumed to have no barrier. An atom joins or leaves a solid, with no barrier, as a bare adatom. On a flat face a lone one usually lies well above the solid, so the last ligand may leave more easily at a real step or island. A metal atom can also do so with one of the face's O, as at a kink, and in a further run with one halogen. Either can give etching, which may or may not be real. Where DFT's layers of a compound film's own elements, or of Al or Zn, gather into islands, atoms also pass straight between those and the solids, which can speed etching as well as growth, though a step's values are a lone adatom's. Other atoms first have to leave theirs.", "simulation": "Our own mean-field rate equations, with 15 sites a nm² and nothing fitted to measurements, ran from the clean face for up to 100 cycles. Residues can go on building up for thousands, so even a growth that isn't marked as still changing may later fall, or stop. By-products never return, one with a metal, Si or B but no C or H leaves no faster than its vapour pressure in that functional allows (where it isn't also a reactant, and the calculated solids and 100 Pa of O2 can make it up; RPBE's is often many powers of ten above the others', and can give false etching), and the face keeps its structure. In a cycle, residues stay on top and block the face, and a solid that their chemical potentials favour is only noted. The precursor was also run by itself, on the steps that all its cycles on this face share, and once more with its metal's carbides, nitrides, oxides and phosphides free to grow and one atomic layer of the film within reach. Any carbon of its own can also become graphite, with no barrier, in a third such run, and in no other. In those three its own O, and its N except on a nitride, are crowded as its other fragments are. No other solid has a surface of its own, so the model can miss the growth of an oxide that ends a real window. The cycles ended sooner only where they repeated exactly, or were very slow to integrate. Any others are marked as still changing if their deposit varied by over 5% plus 0.005 atoms a nm² in the last 30, unless they swing. A swing's mean can depend on the time steps. Bare foreign adatoms that are under 1e-20 a site name no solid, unless the face also holds islands of them, or bare carbon chains.", "crowding": "A fragment's binding weakens as in DFT's layers of it, or of one with the same two or more atoms other than H, and steeply beyond the densest, which a small cell can make too sharp for a large ligand. Any other, and NH3, is raised by the layer's spreading pressure times its van der Waals footprint, and if it's volatile by at most its binding. Any attraction in DFT's layers is left out, unless single atoms gather into islands. A gas with a calculated vapour pressure counts as volatile above 1e-4 Pa, a sharp switch that can itself start or stop the growth. Only this cycle's own layers lend their curves, so another cycle on this face may crowd the same fragment differently. A molecule that may lie on top of the layer takes almost no room, so one that evaporates slowly can pile up past a layer. A metal complex's saddle is raised as its reactants are, and any other by the mean of its two sides. There are no hydrogen bonds between unlike species, so NH3 and H2O are hindered too much. In 5678 of our rev-vdW-DF2 calculations of a fragment or a saddle in a layer of another, made after this rule was chosen, the mean rise was 0.52 eV, and 0.80 eV by this rule, whose mean error was 0.50 eV (77% of the rises' mean size). 40% of those layers were of O, CO, Cl or F, and 75% on pure metals. A full layer can jam, since a step's products need their whole size in it, which can give a false lack of growth. Growth can be very sensitive to those sizes: making one residue 7% smaller cut one cycle's a hundredfold, and giving fragments that differ only in H their own sizes, in place of one, moved some onsets by over 200 K, in several functionals alike. The model also assumes that H crowds only H, that bare metal atoms crowd only each other, that a co-reactant's own O, N, halogen, Si, B, Al or Zn species crowd only each other (but for O beside a halide or oxide precursor), and that all the rest crowd each other. In DFT's layers those groups do crowd each other. The assumption stands in for a real layer's defects and for reactions on top of it, so the groups' amounts can add up to more than a real face holds. One further run has a single group. Where a layer was calculated in two cells, and its lone fragment binds more strongly in the wider one than in the narrower, that gain is left out, as is any smaller repulsion."}, "checks_against_measurements": ["This model missed our pass mark against published processes (70% of each outcome right, and temperatures within 50 K, better than guessing their median and 75% in order). So did an earlier version, whose cases guided its changes. It ran at its own doses, on flat faces, and is fitted to no case, but wasn't built blind to any. Growth counted, self-limited or not, at any temperature that the paper tried, unless one foreign solid stayed favoured. The figures are rev-vdW-DF2's. Its new cases are too few for a pass. Of 6 processes that grew the metal, it grew it in 3, but all of those are just old cases with one more dose. In 6 that grew an oxide or a nitride, it grew no metal, but nothing else either. For 7 precursors, its temperatures of decomposition were a mean 219 K from the published ones (42% of the absolute temperature; +162 K with its sign), or 120 K (23%; +40 K) if their carbon can become graphite, against 85 K for guessing their median. Many of the published ones are only upper bounds, and one is disputed. On the old cases, which are no test of the changes, it grew the metal in 19 of the 24 that did (RPBE in 4, and rev-vdW-DF2 in 2 if every adsorbate crowds every other), and wrongly in 3 of the 11 that didn't. It was off by 78 K (16%; +58 K) in 18 lowest reported temperatures of growth, against 47 K for guessing, and by 267 K (50%; +255 K) in 8 of decomposition, or 126 K (24%; +37 K) with graphite, against 86 K. Temperatures outside 50 to 650 °C count as those ends, and without graphite 9 of the 15 precursors didn't decompose below 650 °C. Most of the processes that grew the metal burn the ligands of Ru, Rh or Ir, and none confirms the model's growth from a chloride, or of a silicide or an aluminide.", "Against the tabulated enthalpies of 26 whole reactions of 12 precursors (halides, carbonyls and RuO₄), for each molecule of precursor, the mean absolute error was 1.57 eV (47% of the mean size) in rev-vdW-DF2, 1.59 (47%) in r²SCAN+rVV10, 1.94 (57%) in optB88-vdW and 1.76 (52%) in RPBE. Every one was too far uphill in every method, so the methods' spread doesn't show this error. VASP repeated three of them in all but RPBE, and was a further 0.05 to 0.36 eV uphill (2% to 13% of the error). In rev-vdW-DF2, 93 differences between them of over 0.3 eV (5.1 on average) were 15% off, and 95% had the right sign. So rev-vdW-DF2 missed our pass mark (0.5 eV and 15%). For 3 that burn two precursors' ligands, the mean absolute error was 5.53 eV (8.9% of the mean size) in rev-vdW-DF2, 4.46 (7.1%) in r²SCAN+rVV10, 5.67 (9.1%) in optB88-vdW and 4.88 (7.8%) in RPBE. So rev-vdW-DF2 missed our pass mark (the same).", "Against 15 barriers of small molecules on Ru, Rh, Ir and NiAl, derived from measurements (three are those of functionals that match molecular beams, one of them RPBE), the mean absolute error was 0.41 eV (46% of the mean size) in rev-vdW-DF2, 0.50 (55%) in r²SCAN+rVV10, 0.35 (39%) in optB88-vdW and 0.16 (18%) in RPBE. On average rev-vdW-DF2 put the 7 from the gas 0.56 eV (77%) too low, the 5 splittings on the surface 0.29 eV (31%) too low and the 3 recombinations 0.28 eV (22%) too high. In rev-vdW-DF2, 29 differences between them of over 0.2 eV (0.87 on average) were 58% off, and 86% had the right sign. So rev-vdW-DF2 missed our pass mark (0.2 eV and 25%, with differences under 50% off and 85% right in sign). RPBE met it. Trends between faces are barely tested. No measured case had a halogen, a precursor or a large ligand, or was on Mo or a silicide.", "Against 9 binding energies of H, O and small molecules on Ru, Rh and Ir, derived from measurements, the mean absolute error was 0.33 eV (29% of the mean size) in rev-vdW-DF2, 0.49 (43%) in r²SCAN+rVV10, 0.33 (29%) in optB88-vdW and 0.29 (25%) in RPBE. In rev-vdW-DF2, all of them were too strong. RPBE's error is mostly that of NH₃ and two alkanes, which it binds too weakly or not at all. In rev-vdW-DF2, 7 differences between them of over 0.2 eV (0.61 on average) were 25% off, and 100% had the right sign. So rev-vdW-DF2 missed our pass mark (0.2 eV and 25%, with differences under 50% off and 85% right in sign). Trends between faces are barely tested. No measured case had a halogen, a precursor or a large ligand, or was on Mo or a compound."], "this_network": {"fragments": 70, "steps": {"with a saddle": 107, "with no saddle on their lowest proposed path": 1, "with an estimated top": 1}, "layers": 18}, "how_steps_are_given": "Each functional's list is the reaction energy and the barrier (electronic, in eV), and log10 of the rate constant per second at 200, 300 and 400 °C. All are for the bare face, and count from reactants that lie apart, so crowding changes them. A rate is the constant times each reactant's coverage, and a landing's is for one site at its dose's pressure. The bonds and the prefactor are rev-vdW-DF2's, and the prefactor goes with the electronic barrier at 300 °C. The lists of fastest steps rank only scissions, chosen transfers and desorption, and not additions or most other reverse steps, which may be faster.", "cycle": {"simulation": "rev-vdW-DF2's at 350 °C", "outcome": "self-limited growth", "its last cycle's balance for each Rh atom, to two figures, without traces but with side reactions, which an endless supply of gas can make huge": "Rh(C2H4)2(acac)(g) + 8.4e+06 N2H4(g) → Rh(s) + 1.9 C2H4(g) + 0.16 NHNH(g) + 2.1 HCN(g) + 2 CO(g) + 1.6e+07 H2(g) + 8.3e+06 N2(g) + 1.1 CH4(g) + 270000 NH3(g)", "route": "One closed route along that cycle's net flows, for one unit of Rh. Others run beside it, so its net reaction needn't be the balance.", "net": {"reaction": "Rh(C2H4)2(acac)(g) + 3/2 N2H4(g) → Rh(s) + 2 C2H4(g) + 3 HCN(g) + 2 CO(g) + 5 H2(g)", "electronic energy, and free energy at 200, 300 and 400 °C with each gas at 1 bar, in eV": {"rev-vdW-DF2": [6.91, -1.1, -2.45, -3.81], "r²SCAN+rVV10": [7.91, -0.1, -1.45, -2.81], "optB88-vdW": [6.52, -1.49, -2.84, -4.2], "RPBE": [5.6, -2.41, -3.76, -5.12]}, "agreement": "The functionals agree on the sign at 300 °C, where they differ by up to 2.31 eV, or 88% of its mean size.", "by_other_methods": {"about": "Enthalpy at 298 K, partly from measurement. The gases and the solid's free atoms are in each method, in Gaussians, with rev-vdW-DF2's vibrations. The atoms condense by their elements' measured enthalpies of sublimation (CRC Handbook, 2000), and a compound forms from its elements in rev-vdW-DF2. It has no spin–orbit coupling, whose lowering of a heavy atom would put deposition further downhill. No rate or simulation uses it. Against the tabulated enthalpies of 12 reductions of gaseous halides and oxides by H₂, the mean absolute error was 0.46 eV (20% of the mean size) in ωB97M-V, 0.55 (23%) in ωB97M(2) and 0.35 (15%) in CCSD(T). So ωB97M-V missed our pass mark (0.5 eV and 15%). On the 26 reactions by which the slabs' methods were checked, the mean absolute error was 0.72 eV (21% of the mean size) in ωB97M-V, 0.85 (25%) in ωB97M(2) and 0.32 (9.4%) in CCSD(T). On the 3 that burn ligands, the mean absolute error was 1.68 eV (2.7% of the mean size) in ωB97M-V, 1.68 (2.7%) in ωB97M(2) and 0.32 (2.1%) in CCSD(T) (on the 1 that gave a value). No scored case had Rh or Ir.", "enthalpy_at_25_°C_eV": {"CCSD(T)": 3.92, "ωB97M-V": 4.25, "ωB97M(2)": 4.39}}}, "doses": [{"dose": "Rh(C2H4)2(acac)", "sum": "Rh(C2H4)2(acac)(g) → Rh(s) + 2 C2H4(g) + 2 CO(g) + 7/2 H2(g) + 3 C*", "steps": [{"step": "Rh(C2H4)2(acac)(g) → Rh(C2H4)2(acac)*", "rev-vdW-DF2": [-2.76, 0.0, 3.7, 3.7, 3.6], "r²SCAN+rVV10": [-3.37, 0.0, 3.7, 3.7, 3.6], "optB88-vdW": [-2.76, 0.0, 3.7, 3.7, 3.6], "RPBE": [-0.04, 0.0, -2.3, -2.4, -2.4]}, {"step": "Rh(C2H4)2(acac)* → Rh(C2H4)(acac)* + C2H4*", "note": "Its top is the highest of several saddles.", "rev-vdW-DF2": [-1.49, 10.5, 11.1, 11.5], "r²SCAN+rVV10": [-1.57, 0.37, 10.2, 10.8, 11.3], "optB88-vdW": [-1.4, 0.3, 10.8, 11.4, 11.7], "RPBE": [-1.4, 0.38, 10.0, 10.7, 11.1], "bonds_at_the_saddle": "Rh–C 3.06 Å", "log10_prefactor": 14.0}, {"step": "Rh(C2H4)(acac)* → Rh(C2H4)* + acac*", "rev-vdW-DF2": [-0.33, 0.31, 10.0, 10.5, 10.9], "r²SCAN+rVV10": [-0.29, 0.33, 9.8, 10.4, 10.8], "optB88-vdW": [0.32, 9.9, 10.5, 10.9], "RPBE": [-0.77, 0.16, 11.5, 11.8, 12.1], "bonds_at_the_saddle": "Rh–O 2.97 Å", "log10_prefactor": 13.3}, {"step": "acac* → CH3C(O)CHC(CH2)O* + H*", "rev-vdW-DF2": [-0.22, 0.56, 7.7, 8.5, 9.0], "r²SCAN+rVV10": [-0.31, 0.52, 8.1, 8.8, 9.3], "optB88-vdW": [-0.15, 0.68, 6.4, 7.4, 8.2], "RPBE": [0.04, 0.82, 4.9, 6.2, 7.1], "bonds_at_the_saddle": "C–H 1.45 Å", "log10_prefactor": 13.4}, {"step": "CH3C(O)CHC(CH2)O* → CH2C(O)CHC(CH2)O* + H*", "rev-vdW-DF2": [-0.23, 0.53, 8.3, 9.0, 9.6], "r²SCAN+rVV10": [-0.37, 0.48, 8.8, 9.4, 9.9], "optB88-vdW": [-0.19, 0.59, 7.7, 8.5, 9.2], "RPBE": [0.18, 0.84, 5.0, 6.4, 7.3], "bonds_at_the_saddle": "C–H 1.42 Å", "log10_prefactor": 13.7}, {"step": "CH2C(O)CHC(CH2)O* → CH2C(O)CHC(CH)O* + H*", "rev-vdW-DF2": [-0.08, 0.58, 8.1, 9.0, 9.6], "r²SCAN+rVV10": [-0.18, 0.55, 8.4, 9.3, 9.8], "optB88-vdW": [0.03, 0.69, 6.9, 8.0, 8.8], "RPBE": [0.11, 0.78, 6.0, 7.3, 8.1], "bonds_at_the_saddle": "C–H 1.61 Å", "log10_prefactor": 14.1}, {"step": "CH2C(O)CHC(CH)O* → CH2C(O)CHC(C)O* + H*", "rev-vdW-DF2": [-0.25, 0.59, 8.3, 9.2, 9.8], "r²SCAN+rVV10": [-0.29, 0.62, 8.0, 9.0, 9.6], "optB88-vdW": [-0.18, 0.69, 7.2, 8.3, 9.1], "RPBE": [-0.32, 0.57, 8.6, 9.4, 10.0], "bonds_at_the_saddle": "C–H 1.46 Å", "log10_prefactor": 14.4}, {"step": "CH2C(O)CHC(C)O* → CHC(O)CHC(C)O* + H*", "rev-vdW-DF2": [0.17, 0.86, 5.3, 6.6, 7.6], "r²SCAN+rVV10": [0.09, 0.85, 5.4, 6.7, 7.7], "optB88-vdW": [0.29, 0.99, 4.0, 5.6, 6.7], "RPBE": [0.39, 1.09, 2.9, 4.7, 6.0], "bonds_at_the_saddle": "C–H 1.61 Å", "log10_prefactor": 14.2}, {"step": "CHC(O)CHC(C)O* → CC(O)CHC(C)O* + H*", "rev-vdW-DF2": [-0.59, 0.54, 9.0, 9.8, 10.4], "r²SCAN+rVV10": [-0.66, 0.52, 9.1, 9.9, 10.4], "optB88-vdW": [-0.49, 0.62, 8.1, 9.0, 9.7], "RPBE": [-0.63, 0.51, 9.3, 10.0, 10.6], "bonds_at_the_saddle": "C–H 1.53 Å", "log10_prefactor": 14.5}, {"step": "CC(O)CHC(C)O* → CHC(C)O* + CCO*", "rev-vdW-DF2": [0.15, 1.38, 0.2, 2.7, 4.5], "r²SCAN+rVV10": [0.2, 1.6, -2.2, 0.8, 2.8], "optB88-vdW": [0.11, 1.29, 1.1, 3.5, 5.1], "RPBE": [-0.28, 1.0, 4.3, 6.1, 7.3], "bonds_at_the_saddle": "C–C 1.95 Å", "log10_prefactor": 14.8}, {"step": "CHC(C)O* → CCO* + CH*", "rev-vdW-DF2": [-0.44, 0.91, 4.3, 5.9, 7.1], "r²SCAN+rVV10": [-0.55, 0.96, 3.8, 5.5, 6.7], "optB88-vdW": [-0.31, 1.03, 3.0, 4.9, 6.2], "RPBE": [-0.28, 1.11, 2.2, 4.2, 5.6], "bonds_at_the_saddle": "C–C 1.88 Å", "log10_prefactor": 13.9}, {"step": "Rh(C2H4)* → Rh* + C2H4*", "rev-vdW-DF2": [-0.04, 0.5, 7.5, 8.4, 9.0], "r²SCAN+rVV10": [-0.1, 0.49, 7.6, 8.5, 9.0], "optB88-vdW": [-0.01, 0.52, 7.3, 8.2, 8.8], "RPBE": [0.11, 0.75, 4.9, 6.2, 7.1], "bonds_at_the_saddle": "Rh–C 3.67 Å", "log10_prefactor": 12.8}, {"step": "C2H4* → C2H4(g)", "times": "2", "rev-vdW-DF2": [1.63, 1.63, -0.6, 2.3, 4.4], "r²SCAN+rVV10": [1.88, 1.88, -3.2, 0.2, 2.5], "optB88-vdW": [1.56, 1.56, 0.1, 2.9, 4.8], "RPBE": [0.93, 0.93, 6.9, 8.5, 9.6], "log10_prefactor": 16.6}, {"step": "CCO* → CO* + C*", "times": "2", "rev-vdW-DF2": [-0.96, 0.45, 8.7, 9.5, 10.1], "r²SCAN+rVV10": [-1.08, 0.47, 8.5, 9.4, 10.0], "optB88-vdW": [-0.93, 0.45, 8.7, 9.5, 10.1], "RPBE": [-1.0, 0.44, 8.8, 9.6, 10.2], "bonds_at_the_saddle": "C–C 1.90 Å", "log10_prefactor": 13.5}, {"step": "CO* → CO(g)", "times": "2", "rev-vdW-DF2": [2.17, 2.17, -6.7, -2.8, -0.1], "r²SCAN+rVV10": [2.37, 2.37, -8.8, -4.5, -1.6], "optB88-vdW": [2.11, 2.11, -6.1, -2.3, 0.3], "RPBE": [1.76, 1.76, -2.3, 0.9, 3.0], "log10_prefactor": 16.3}, {"step": "CH* → C* + H*", "rev-vdW-DF2": [-0.16, 0.72, 6.8, 7.9, 8.7], "r²SCAN+rVV10": [-0.24, 0.72, 6.8, 7.9, 8.7], "optB88-vdW": [-0.09, 0.81, 5.8, 7.1, 8.0], "RPBE": [-0.11, 0.77, 6.2, 7.5, 8.3], "bonds_at_the_saddle": "C–H 1.37 Å", "log10_prefactor": 14.2}, {"step": "2 H* → H2*, with no saddle by assumption", "times": "7/2", "note": "Many starts of H2* fell apart as they relaxed on the learned potential PET-MAD, so the simulation lets it split and rejoin with no saddle, beside any path that has one. DFT didn't test that.", "reaction_energy_eV": {"rev-vdW-DF2": 0.54, "r²SCAN+rVV10": 0.6, "optB88-vdW": 0.52, "RPBE": 0.48}}, {"step": "H2* → H2(g)", "times": "7/2", "rev-vdW-DF2": [0.59, 0.59, 8.3, 9.3, 10.0], "r²SCAN+rVV10": [0.75, 0.75, 6.5, 7.8, 8.7], "optB88-vdW": [0.52, 0.52, 9.0, 9.8, 10.4], "RPBE": [0.38, 0.38, 10.5, 11.1, 11.5], "log10_prefactor": 14.4}, {"step": "Rh* → Rh(s)", "reaction_energy_eV": {"rev-vdW-DF2": -0.4, "r²SCAN+rVV10": -0.39, "optB88-vdW": -0.38}}]}, {"dose": "N2H4", "sum": "3/2 N2H4(g) + 3 C* → 3 HCN(g) + 3/2 H2(g)", "steps": [{"step": "N2H4(g) → N2H4*", "times": "3/2", "rev-vdW-DF2": [-1.78, 0.0, 5.2, 5.1, 5.1], "r²SCAN+rVV10": [-1.97, 0.0, 5.2, 5.1, 5.1], "optB88-vdW": [-1.76, 0.0, 5.2, 5.1, 5.1], "RPBE": [-0.93, 0.0, 5.2, 5.1, 5.1]}, {"step": "N2H4* → NH2NH* + H*", "times": "3/2", "rev-vdW-DF2": [-0.37, 0.73, 7.5, 8.5, 9.2], "r²SCAN+rVV10": [-0.46, 0.77, 7.1, 8.1, 8.9], "optB88-vdW": [-0.33, 0.77, 7.0, 8.1, 8.8], "RPBE": [-0.22, 0.85, 6.2, 7.4, 8.3], "bonds_at_the_saddle": "N–H 1.61 Å", "log10_prefactor": 14.9}, {"step": "NH2NH* → NHNH* + H*", "times": "3/2", "rev-vdW-DF2": [-0.28, 0.96, 5.4, 6.8, 7.8], "r²SCAN+rVV10": [-0.41, 0.97, 5.2, 6.7, 7.7], "optB88-vdW": [-0.2, 1.04, 4.5, 6.1, 7.2], "RPBE": [0.01, 1.18, 3.0, 4.8, 6.1], "bonds_at_the_saddle": "N–H 1.51 Å", "log10_prefactor": 15.2}, {"step": "NHNH* → 2 NH*", "times": "3/2", "rev-vdW-DF2": [-1.07, 0.79, 5.8, 7.1, 8.1], "r²SCAN+rVV10": [-1.07, 0.83, 5.3, 6.8, 7.8], "optB88-vdW": [-1.1, 0.77, 6.0, 7.3, 8.2], "RPBE": [-1.23, 0.77, 5.9, 7.3, 8.2], "bonds_at_the_saddle": "N–N 1.83 Å", "log10_prefactor": 14.0}, {"step": "NH* → H* + N*", "times": "3", "rev-vdW-DF2": [-0.13, 1.06, 3.4, 5.1, 6.4], "r²SCAN+rVV10": [-0.22, 1.08, 3.2, 5.0, 6.2], "optB88-vdW": [-0.1, 1.11, 2.9, 4.7, 6.0], "RPBE": [-0.1, 1.09, 3.1, 4.9, 6.2], "bonds_at_the_saddle": "N–H 1.46 Å", "log10_prefactor": 14.5}, {"step": "C* + N* → CN*", "times": "3", "rev-vdW-DF2": [0.06, 1.67, -4.6, -1.5, 0.7], "r²SCAN+rVV10": [0.15, 1.82, -6.3, -2.9, -0.5], "optB88-vdW": [-0.04, 1.57, -3.6, -0.7, 1.4], "RPBE": [0.02, 1.58, -3.7, -0.8, 1.3], "bonds_at_the_saddle": "C–N 2.11 Å", "log10_prefactor": 13.1}, {"step": "CN* + H* → HCN*", "times": "3", "rev-vdW-DF2": [0.35, 0.72, 5.3, 6.7, 7.6], "r²SCAN+rVV10": [0.43, 0.78, 4.8, 6.2, 7.3], "optB88-vdW": [0.33, 0.75, 5.1, 6.5, 7.5], "RPBE": [0.38, 0.72, 5.3, 6.7, 7.6], "bonds_at_the_saddle": "C–H 1.49 Å", "log10_prefactor": 13.1}, {"step": "HCN* → HCN(g)", "times": "3", "rev-vdW-DF2": [2.24, 2.24, -6.2, -2.2, 0.7], "r²SCAN+rVV10": [2.55, 2.55, -9.5, -4.9, -1.6], "optB88-vdW": [2.06, 2.06, -4.3, -0.6, 2.0], "RPBE": [1.31, 1.31, 3.6, 6.0, 7.6], "log10_prefactor": 17.5}, {"step": "2 H* → H2*", "times": "3/2", "rev-vdW-DF2": [0.54, 0.55, 7.6, 8.7, 9.6], "r²SCAN+rVV10": [0.6, 0.6, 6.9, 8.2, 9.1], "optB88-vdW": [0.52, 0.55, 7.7, 8.9, 9.6], "RPBE": [0.48, 0.5, 8.2, 9.3, 10.0], "bonds_at_the_saddle": "H–H 1.06 Å", "log10_prefactor": 13.5}, {"step": "H2* → H2(g)", "times": "3/2", "values": "as above"}]}]}, "competing_reactions": {"fastest_steps_of_each_reactant_and_ligand": {"Rh(C2H4)2(acac)*": [{"step": "Rh(C2H4)2(acac)* → Rh(C2H4)(acac)* + C2H4*", "values": "as above"}, {"step": "Rh(C2H4)2(acac)* → Rh(C2H4)2* + acac*", "rev-vdW-DF2": [-1.41, 0.44, 9.8, 10.7, 11.2], "r²SCAN+rVV10": [-1.46, 0.53, 8.9, 9.9, 10.6], "optB88-vdW": [-1.34, 0.37, 10.5, 11.3, 11.8], "RPBE": [-1.57, 0.17, 12.6, 13.0, 13.1], "bonds_at_the_saddle": "Rh–O 2.71 Å", "log10_prefactor": 14.5}, {"step": "Rh(C2H4)2(acac)* → Rh(CH3C(O)CHC(CH2)O)(C2H4)2* + H*", "rev-vdW-DF2": [-1.35, 9.8, 10.3, 10.6], "r²SCAN+rVV10": [-1.52, 0.31, 10.2, 10.6, 10.8], "optB88-vdW": [-1.19, 0.42, 9.0, 9.6, 10.0], "RPBE": [-0.92, 0.48, 8.4, 9.1, 9.6], "bonds_at_the_saddle": "C–H 1.45 Å", "log10_prefactor": 13.3}, {"step": "Rh(C2H4)2(acac)* → Rh(C2H4)2(acac)(g)", "rev-vdW-DF2": [2.76, 2.76, -10.0, -4.9, -1.3], "r²SCAN+rVV10": [3.37, 3.37, -16.5, -10.2, -5.9], "optB88-vdW": [2.76, 2.76, -10.0, -4.9, -1.3], "RPBE": [0.04, 0.04, 13.0, 13.1, 13.1], "log10_prefactor": 19.4}], "N2H4*": [{"step": "N2H4* → 2 NH2*", "rev-vdW-DF2": [-2.1, 0.36, 10.5, 11.0, 11.4], "r²SCAN+rVV10": [-2.23, 0.46, 9.5, 10.2, 10.7], "optB88-vdW": [-2.12, 0.32, 10.9, 11.4, 11.7], "RPBE": [-2.12, 0.26, 11.5, 11.9, 12.1], "bonds_at_the_saddle": "N–N 1.89 Å", "log10_prefactor": 14.2}, {"step": "N2H4* → NH2NH* + H*", "values": "as above"}, {"step": "acac* + N2H4* → Hacac* + NH2NH*", "rev-vdW-DF2": [-0.12, 0.41, 7.8, 8.4, 8.8], "r²SCAN+rVV10": [-0.12, 0.45, 7.5, 8.1, 8.6], "optB88-vdW": [-0.06, 0.44, 7.6, 8.2, 8.7], "RPBE": [0.0, 0.63, 5.6, 6.5, 7.2], "bonds_at_the_saddle": "N–H 1.56 Å, O–H 1.07 Å", "log10_prefactor": 12.0}, {"step": "N2H4* → N2H4(g)", "rev-vdW-DF2": [1.78, 1.78, -1.3, 1.8, 4.0], "r²SCAN+rVV10": [1.97, 1.97, -3.3, 0.2, 2.6], "optB88-vdW": [1.76, 1.76, -1.0, 2.1, 4.2], "RPBE": [0.93, 0.93, 7.8, 9.3, 10.4], "log10_prefactor": 17.5}], "C2H4*": [{"step": "C2H4* → CH2CH* + H*", "rev-vdW-DF2": [0.0, 0.44, 9.3, 9.9, 10.3], "r²SCAN+rVV10": [-0.04, 0.44, 9.2, 9.8, 10.3], "optB88-vdW": [0.01, 0.47, 8.9, 9.6, 10.1], "RPBE": [0.04, 0.48, 8.8, 9.5, 10.0], "bonds_at_the_saddle": "C–H 1.66 Å", "log10_prefactor": 13.7}, {"step": "C2H4* → 2 CH2*", "rev-vdW-DF2": [0.31, 1.12, 1.7, 3.7, 5.1], "r²SCAN+rVV10": [0.3, 1.17, 1.1, 3.2, 4.7], "optB88-vdW": [0.29, 1.12, 1.6, 3.6, 5.1], "RPBE": [0.28, 1.11, 1.8, 3.8, 5.2], "bonds_at_the_saddle": "C–C 1.97 Å", "log10_prefactor": 13.5}, {"step": "C2H4* → C2H4(g)", "values": "as above"}], "acac*": [{"step": "acac* → CH3C(O)CHC(CH2)O* + H*", "values": "as above"}, {"step": "acac* + N2H4* → Hacac* + NH2NH*", "values": "as above"}]}, "the_precursor_alone": {"about": "One dose and purge of the precursor on the clean face at 400 °C, in rev-vdW-DF2's simulation.", "gases_given_off_less_taken_up_per_nm2": {"H2(g)": 12, "CO(g)": 4.5, "C2H4(g)": 2.4, "Rh(C2H4)2(acac)(g)": -2.2}, "left_on_each_nm2": {"C*": 3.6, "C2*": 3.6}, "one_of_its_routes": "Rh(C2H4)2(acac)(g) → Rh(s) + 2 C2H4(g) + 2 CO(g) + 7/2 H2(g) + 3 C*", "steps": [{"step": "Rh(C2H4)2(acac)(g) → Rh(C2H4)2(acac)*", "values": "as above"}, {"step": "Rh(C2H4)2(acac)* → Rh(C2H4)(acac)* + C2H4*", "values": "as above"}, {"step": "Rh(C2H4)(acac)* → Rh(C2H4)* + acac*", "values": "as above"}, {"step": "acac* → CH3C(O)CHC(CH2)O* + H*", "values": "as above"}, {"step": "CH3C(O)CHC(CH2)O* → CH2C(O)CHC(CH2)O* + H*", "values": "as above"}, {"step": "CH2C(O)CHC(CH2)O* → CH2C(O)CHC(CH)O* + H*", "values": "as above"}, {"step": "CH2C(O)CHC(CH)O* → CH2C(O)CHC(C)O* + H*", "values": "as above"}, {"step": "CH2C(O)CHC(C)O* → CHC(O)CHC(C)O* + H*", "values": "as above"}, {"step": "CHC(O)CHC(C)O* → CC(O)CHC(C)O* + H*", "values": "as above"}, {"step": "CC(O)CHC(C)O* → CHC(C)O* + CCO*", "values": "as above"}, {"step": "CHC(C)O* → CCO* + CH*", "values": "as above"}, {"step": "Rh(C2H4)* → Rh* + C2H4*", "values": "as above"}, {"step": "C2H4* → C2H4(g)", "times": "2", "values": "as above"}, {"step": "CCO* → CO* + C*", "times": "2", "values": "as above"}, {"step": "CO* → CO(g)", "times": "2", "values": "as above"}, {"step": "CH* → C* + H*", "values": "as above"}, {"step": "2 H* → H2*, with no saddle by assumption", "times": "7/2", "values": "as above"}, {"step": "H2* → H2(g)", "times": "7/2", "values": "as above"}, {"step": "Rh* → Rh(s)", "values": "as above"}]}, "by_thermodynamics": {"about": "Each reactant's most favourable overall reaction by itself or with the film, whatever its rate, among the calculated solids and this network's gases, by rev-vdW-DF2's free energy at 300 °C.", "Rh(C2H4)2(acac)": {"reaction": "Rh(C2H4)2(acac)(g) → Rh(s) + 17/4 C(s) + CO2(g) + 15/4 CH4(g)", "electronic energy, and free energy at 200, 300 and 400 °C with each gas at 1 bar, in eV": {"rev-vdW-DF2": [-3.92, -6.36, -6.82, -7.26], "r²SCAN+rVV10": [-3.89, -6.33, -6.79, -7.23], "optB88-vdW": [-3.87, -6.32, -6.78, -7.22], "RPBE": [-3.81, -6.25, -6.71, -7.15]}, "agreement": "The functionals agree on the sign at 300 °C, where they differ by up to 0.11 eV, or 2% of its mean size."}, "N2H4": {"reaction": "N2H4(g) → 2 H2(g) + N2(g)", "electronic energy, and free energy at 200, 300 and 400 °C with each gas at 1 bar, in eV": {"rev-vdW-DF2": [-0.21, -1.88, -2.13, -2.38], "r²SCAN+rVV10": [-0.06, -1.73, -1.98, -2.23], "optB88-vdW": [-2.0, -2.25, -2.51], "RPBE": [-0.4, -2.07, -2.32, -2.57]}}}, "decomposition_in_the_gas": {"method": "Single points in Gaussian bases in our DFT code, on PBE0-D3(BJ) structures, for the single steps that a search with the learned potential OrbMol-v2 found likeliest. Saddles have transition-state theory's rates, and bonds that break without one a ceiling, from rejoining at every collision. The rates are for 10 Pa of the vapour in 100 Pa of N2, and are forward ones alone, so less is lost where the products rejoin. Surfaces, chains and routes of several steps aren't counted, and can be far faster. Against 5 measured rates of silanes' and aluminium alkyls' eliminations at high pressure, the rates were off by a mean factor of 18.1 in ωB97M-V, 19.8 in PBE0-D3(BJ) and 86.0 in r²SCAN-D4. As free-energy barriers, in ωB97M-V, 8 differences between them of over 0.2 eV (0.68 on average) were 29% off, and 100% had the right sign. So ωB97M-V missed our pass mark (tenfold, with differences under 50% off and 85% right in sign). No transition metal's rate was checked, nor the slowing at low pressure. These rates aren't in the simulation.", "Rh(C2H4)2(acac)": {"fastest_at_400_°C": "Rh(C2H4)2(acac) → Rh(C2H4)(acac) + C2H4", "log10 of a ceiling on the calculated channels' forward rate per second at 200, 300 and 400 °C": {"ωB97M-V": [1.4, 4.4, 6.1], "PBE0-D3(BJ)": [0.0, 3.3, 5.5], "r²SCAN-D4": [-1.6, 2.0, 4.5], "ωB97M(2)": [-1.4, 2.2, 4.6], "CCSD(T)": [-1.0, 2.5, 4.9]}}, "N2H4": {"fastest_at_400_°C": "N2H4 → 2 NH2", "doubts": ["The total lacks N2H4 → NHNH + H2, which has no rate but may be faster."], "log10 of a ceiling on the calculated channels' forward rate per second at 200, 300 and 400 °C": {"ωB97M-V": [-16.7, -11.6, -8.0], "PBE0-D3(BJ)": [-16.1, -11.1, -7.6], "r²SCAN-D4": [-13.5, -9.0, -5.9], "ωB97M(2)": [-16.8, -11.7, -8.1], "CCSD(T)": [-15.6, -10.7, -7.3]}}}}, "simulated_growth": {"about": "Simulated every 25 °C. Growth is the metal's atoms a nm² in the last cycle, and counts from 0.15. It's unlimited, as in chemical vapour deposition, if it's over 30 or if a dose of the precursor by itself still deposits over a quarter as much after 200 to 1,900 s of it, on the shared steps, which lack any traps or routes that this cycle's add. That deposit may then still be changing, by tenfold or more. What one reactant deposits otherwise is named at about that share, and etching is a net loss of the metal. Such rates assume an endless supply of gas. Self-limited growth needn't be saturated, since the cycle may clear the residues that stop a reactant by itself. A window is where growth is self-limited, the metal's share of the deposit is within 9 at.% of the film's, the precursor doesn't go on depositing with its residues, and no foreign solid is named. One is named only if it's favoured at the end of every dose (in unlimited growth, of the precursor's), among the elements and the incomplete set of compounds, nearly all binary, that were calculated. The face also has to hold over one atom a nm² of each of its foreign elements, even if only in whole ligands, so a solid may be favoured within a window too. Of several, the one that gains most for each of its atoms is named, though another may be more stable. All four functionals put every checked deposition from a halide, a carbonyl or RuO4 too far uphill, by about half of its enthalpy's mean size, so a lack of growth, or etching, may be false even where they agree.", "doubt": "In the model all sites are alike, and each fragment and top has the best place that was found, so on this face every site can act as the step's edge, and the terraces have no paths of their own. The precursor's carbon has no sink in the model's main runs, so any that stays shuts the face, and limits the growth by assumption. A lack of deposition by the precursor alone, or a window's upper end, is therefore no sign that it's stable. In the other limit, if its carbon can also become graphite with no barrier, which may be too easy, the precursor alone first goes on depositing at 150 °C in rev-vdW-DF2. Only bare C atoms and chains become graphite, so any other fragments can jam the face, and delay that by over 100 K.", "rev-vdW-DF2": {"outcomes": {"50 to 100 °C": "no growth of Rh, with solid C favoured", "125 to 225 °C": "self-limited growth, with solid C favoured", "250 to 275 °C": "self-limited growth", "300 °C": "self-limited growth, with solid C favoured", "325 to 650 °C": "self-limited growth"}, "°C": [100, 150, 200, 250, 300, 350, 400], "Rh in a cycle": [0.042, 0.66, 1.1, 2.1, 2.6, 2.2, 1.8], "Rh from the precursor alone, with no sink for its carbon": [0, 0, 0, 0, 0, 0, 0], "Rh from the precursor alone, if its residues can form solids, and its carbon graphite, with no barrier": [0.02, 0.49, 5.5, 60, 500, 3200, 15000], "C left in broken ligands by its first dose": [13, 12, 10, 10, 10, 11, 11], "at_100_°C_where_the_cycles_give_no_growth": {"left_on_each_nm2": {"CO*": 4.4, "N*": 3.4, "H*": 2.5, "CHC(C)O*": 1.5}, "most_limiting_step": "CO* → CO(g), in the dose and purge of N2H4. Its barrier on the bare face is 2.17 eV. Made ten times faster both ways, it raises the growth a few cycles later from 0.042 to 0.13, the most of 36 tried that pile up no residue. Over the last 20 of 200 more cycles the mean growth is 0.15 with that haste, and 0.049 without."}}, "r²SCAN+rVV10": {"outcomes": {"50 to 125 °C": "no growth of Rh, with solid C favoured", "150 to 250 °C": "self-limited growth, with solid C favoured", "275 to 650 °C": "self-limited growth"}, "°C": [100, 150, 200, 250, 300, 350, 400], "Rh in a cycle": [0.0054, 0.21, 0.89, 0.94, 2.4, 2.6, 1.7], "Rh from the precursor alone, with no sink for its carbon": [0, 0, 0, 0, 0, 0, 0], "Rh from the precursor alone, if its residues can form solids, and its carbon graphite, with no barrier": [0.0057, 0.1, 1.7, 19, 160, 1000, 5000], "C left in broken ligands by its first dose": [14, 14, 11, 10, 11, 11, 11], "at_125_°C_where_the_cycles_give_no_growth": {"left_on_each_nm2": {"H*": 5.7, "CO*": 3.6, "N*": 3.6, "CHC(C)O*": 2.8}, "most_limiting_step": "CO* → CO(g), in the dose and purge of N2H4. Its barrier on the bare face is 2.37 eV. Made ten times faster both ways, it raises the growth a few cycles later from 0.031 to 0.085, the most of 34 tried that pile up no residue. Over the last 20 of 200 more cycles the mean growth is 0.1 with that haste, and 0.048 without."}}, "optB88-vdW": {"outcomes": {"50 to 100 °C": "no growth of Rh, with solid C favoured", "125 to 200 °C": "self-limited growth, with solid C favoured", "225 to 250 °C": "self-limited growth", "275 to 300 °C": "self-limited growth, with solid C favoured", "325 to 650 °C": "self-limited growth"}, "°C": [100, 150, 200, 250, 300, 350, 400], "Rh in a cycle": [0.031, 0.91, 1.6, 1.9, 2.6, 2.8, 2.2], "Rh from the precursor alone, with no sink for its carbon": [0, 0, 0, 0, 0, 0, 0], "Rh from the precursor alone, if its residues can form solids, and its carbon graphite, with no barrier": [0.019, 1.2, 11, 140, 1200, 7000, 31000], "C left in broken ligands by its first dose": [13, 13, 11, 11, 11, 11, 11], "at_100_°C_where_the_cycles_give_no_growth": {"left_on_each_nm2": {"CHC(C)O*": 4.9, "N*": 1.9, "NH2*": 0.96, "NH*": 0.8}, "most_limiting_step": "None was confirmed. Making CO* → CO(g) ten times faster both ways raises the growth a few cycles later from 0.03 to 0.053, the most of 39 tried that pile up no residue, but that gain fades. Over the last 20 of 200 more cycles the mean growth is 0.037 with that haste, and 0.033 without. No other step was followed so long."}}, "RPBE": {"outcomes": {"50 to 150 °C": "no growth of Rh, with solid C favoured", "175 to 650 °C": "no growth of Rh"}, "°C": [100, 150, 200, 250, 300, 350, 400], "Rh in a cycle": [0.0068, 0.0099, 0.013, 0.018, 0.036, 0.057, 0.059], "Rh from the precursor alone, with no sink for its carbon": [0.0068, 0.0099, 0.013, 0.018, 0, 0, 0], "Rh from the precursor alone, if its residues can form solids, and its carbon graphite, with no barrier": [0.0068, 0.0099, 0.013, 0.018, 0.021, 0.025, 0.028], "C left in broken ligands by its first dose": [0.27, 0.32, 0.37, 0.35, 0.36, 0.35], "at_400_°C_where_the_cycles_give_no_growth": {"left_on_each_nm2": {"N*": 0.23, "Rh*": 0.079}, "most_limiting_step": "Rh(C2H4)2(acac)* → Rh(C2H4)2* + acac*, in the dose and purge of Rh(C2H4)2(acac). Its barrier on the bare face is 0.17 eV. Made ten times faster both ways, it raises the growth a few cycles later from 0.059 to 0.1, the most of 46 tried that pile up no residue. Over the last 20 of 200 more cycles the mean growth is 0.1 with that haste, and 0.059 without."}}, "rev-vdW-DF2, if every adsorbate crowds every other": {"50 to 325 °C": "no growth of Rh, with solid C favoured", "350 °C": "self-limited growth, with solid C favoured", "375 to 650 °C": "self-limited growth"}}, "one_simulated_cycle": {"about": "Cycle 3 of rev-vdW-DF2's simulation at 350 °C, on each nm². Only the largest amounts are given.", "doses": [{"dose": "Rh(C2H4)2(acac)", "gases_given_off_less_taken_up": {"H2(g)": 9.4, "CO(g)": 4.4, "C2H4(g)": 3.3, "Rh(C2H4)2(acac)(g)": -2.2, "HCN(g)": 1.1, "N2(g)": 0.28}, "left_after_its_purge": {"C*": 4.1, "C2*": 3.2, "N*": 0.47}}, {"dose": "N2H4", "gases_given_off_less_taken_up": {"H2(g)": 36000000, "N2H4(g)": -19000000, "N2(g)": 18000000, "NH3(g)": 590000, "HCN(g)": 3.5, "CH4(g)": 2.4, "C2H4(g)": 0.9}, "left_after_its_purge": {"C*": 1.6, "CN*": 1.2, "N*": 0.98}}]}, "simulated_window_up_to_400_°C": {"rev-vdW-DF2": "250 to 275 and 325 to 400 °C", "r²SCAN+rVV10": "275 to 400 °C", "optB88-vdW": "225 to 250 and 325 to 400 °C", "RPBE": "none", "agreement": "The functionals disagree on whether there is one.", "rev-vdW-DF2, if every adsorbate crowds every other": "375 to 400 °C", "what the precursor's own deposition leaves of each window if its carbon can also become graphite with no barrier": {"rev-vdW-DF2": "none", "r²SCAN+rVV10": "none", "optB88-vdW": "none"}, "caveat": "Within rev-vdW-DF2's window, a long dose of the precursor by itself favours solid C. It might go on decomposing on that solid, which the model can't show, so a real window may end far lower.", "solids_within_a_cycle": "At 350 °C rev-vdW-DF2 favours solid C after Rh(C2H4)2(acac), by 0.83 eV an atom. The model keeps such atoms on top, for another dose to remove, so a real film may be less pure, or that solid.", "self-limited growth, without the window's other conditions": {"rev-vdW-DF2": "125 to 400 °C", "r²SCAN+rVV10": "150 to 400 °C", "optB88-vdW": "125 to 400 °C", "RPBE": "none"}}}